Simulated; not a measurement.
{"formula": "LiAgZrSe3", "space_group": "P2_1/m", "property": "spin–orbit splittings at the band edges", "method": {"name": "r²SCAN with spin–orbit coupling", "program": "dft", "known_error": "In our tests on 11 semiconductors with no atom heavier than tellurium, r²SCAN's split-off energies were typically 5% under the measured ones (in Carrier and Wei, arXiv:cond-mat/0403409), while its gaps are usually too narrow, and its spin splittings have had only one test against measurement (Sakano et al., arXiv:1205.3005)."}, "notes": ["The bands, and so the gap, were made self-consistent with spin–orbit coupling, with no atom moved.", "The crystal has an inversion, which with time reversal keeps every level twofold, so no band's spins are split.", "Coordinates of k are in the reciprocal axes of the conventional cell.", "The remaining notes are on the crystal's structure and ground state.", "r²SCAN puts Cu's and Ag's filled d levels too high, so such a compound's gap is typically 0.6 to 1.1 eV too narrow, and can close."], "structure": {"cell": {"a": 7.98, "b": 3.868, "c": 9.162, "beta": 101.87}, "sites": [["Li", "2e", 0.1422, 0.25, 0.1457], ["Ag", "2e", 0.436, 0.25, 0.894], ["Zr", "2e", 0.8172, 0.25, 0.3395], ["Se", "2e", 0.3903, 0.25, 0.6113], ["Se", "2e", 0.7808, 0.25, 0.0373], ["Se", "2e", 0.9313, 0.25, 0.6512]], "relaxed_in": "r²SCAN", "starting_structure": "a calculated one from the Open Quantum Materials Database"}, "values": {"r²SCAN_gap_without_the_coupling_eV": 1.12, "r²SCAN_gap_with_the_coupling_eV": 1.08, "valence_top_at": "Γ", "conduction_bottom_at": "zone-boundary point k = (0, 0, 0.5)", "valence_spin_splitting_meV": 0, "valence_spin_splitting_coefficient_α_eV_Å": 0, "conduction_spin_splitting_meV": 0, "conduction_spin_splitting_coefficient_α_eV_Å": 0}, "ground_state": {"method": "r²SCAN", "program": "dft", "energy_above_hull_meV_per_atom": 49, "magnetic_order": "none"}, "notes_on_the_results": {"notes": ["Without the coupling, neither edge is a threefold level that lies clear of the other bands, so no split-off energy is given."]}, "run_times": {"this_property": ["r²SCAN+SOC single point with band energies (12 atoms, 36 k-points, with a search for the band edges over many further k-points): 31 s on 16 vCPUs (Intel Xeon)."]}}